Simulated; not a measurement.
{"formula": "Nb2W3Mo6", "space_group": "C2/m", "property": "relaxed structure and formation energy", "method": {"name": "r²SCAN", "program": "dft", "known_error": "On alloys and other crystals with few anions or none in our tests, it missed measured formation enthalpies by 0.05 eV per atom and volumes by 1.5% on average. Its competing phases and elements may have used any of our builds. Put on one zero, their energies agreed within 0.13 meV per atom in nine of ten, but about one magnetic run in fifty ended in another state."}, "notes": ["A learned potential took the relaxation's first steps, and DFT finished it. No distortion of lower symmetry was looked for, except any that an order of spins or orbitals brings, so the crystal may be unstable against one.", "The values with spin–orbit coupling rest on a further run, with no atom moved. All the others leave it out.", "The hull is built from a list of measured and predicted phases of these elements, in the same method. Most of those were relaxed by a learned potential and then loosely by DFT, which in a few left the potential's cell as it was.", "In our tests the cohesive energies of 22 transition metals missed by 0.4 eV per atom on average, and a compound carries its elements' errors in proportion.", "The states at the Fermi level are averaged over about 0.1 eV.", "A label such as W1 counts that element's sites, in the structure's order.", "The formation energy is relative to bcc Nb, bcc W and bcc Mo.", "Our list of phases has no other structure of this formula, so none was compared."], "structure": {"cell": {"a": 28.601, "b": 4.496, "c": 2.756, "beta": 93.67}, "sites": [["Nb", "4i", 0.4529, 0, 0.6366], ["W", "2a", 0, 0, 0], ["W", "4i", 0.1829, 0, 0.4552], ["Mo", "4i", 0.093, 0, 0.7284], ["Mo", "4i", 0.2726, 0, 0.1806], ["Mo", "4i", 0.3619, 0, 0.9151]], "relaxed_in": "r²SCAN", "before_relaxation": {"source": "a calculated one from the Alexandria database", "space_group": "C2/m", "cell": {"a": 28.707, "b": 4.517, "c": 2.77, "beta": 93.65}, "sites": [["Nb", "4i", 0.4529, 0, 0.6369], ["W", "2a", 0, 0, 0], ["W", "4i", 0.1828, 0, 0.454], ["Mo", "4i", 0.0929, 0, 0.7271], ["Mo", "4i", 0.2726, 0, 0.1812], ["Mo", "4i", 0.3619, 0, 0.9158]]}}, "values": {"formation_energy_eV_per_atom": -0.038, "energy_above_hull_meV_per_atom": 42, "cohesive_energy_eV_per_atom": 6.45, "band_gap_eV": 0.0, "states_at_fermi_level_per_eV_per_atom": 0.48, "unenhanced_sommerfeld_coefficient_mJ_per_K2_per_mol_of_atoms": 1.12, "density_g_per_cm3": 12.33, "volume_Å3_per_atom": 16.08, "magnetic_order": "none", "formation_energy_with_spin_orbit_eV_per_atom": -0.033, "band_gap_with_spin_orbit_eV": 0.0, "states_at_fermi_level_with_spin_orbit_per_eV_per_atom": 0.47, "dimensions_of_bonding": 3, "is_polar": false, "nearest_neighbours_Å": {"Mo–Mo": 2.7, "W–Mo": 2.72, "Nb–Nb": 2.76, "W–W": 2.76}, "neighbours": {"Nb": "4 Nb (2 at 2.76, 1 at 2.84 and 1 at 3.25 Å), 6 Mo (3 at 2.76, 1 at 3.17 and 2 at 3.18 Å) and 4 W (2 at 2.77 and 2 at 3.20 Å)", "W1": "2 W at 2.76 Å, 8 Nb (4 at 2.77 and 4 at 3.20 Å) and 4 Mo (2 at 2.81 and 2 at 3.23 Å)", "W2": "12 Mo (6 at 2.72 to 2.75 and 6 at 3.15 to 3.17 Å) and 2 W at 2.76 Å", "Mo1": "4 W (2 at 2.72 to 2.81 and 2 at 3.16 to 3.23 Å), 6 Mo (2 at 2.74, 2 at 2.76 and 2 at 3.19 Å) and 4 Nb (2 at 2.76 and 2 at 3.18 Å)", "Mo2": "8 Mo (5 at 2.70 to 2.76 and 3 at 3.15 to 3.18 Å) and 6 W (3 at 2.72 to 2.74 and 3 at 3.15 to 3.17 Å)", "Mo3": "8 Mo (5 at 2.70 to 2.76 and 3 at 3.15 to 3.19 Å), 4 W (2 at 2.75 and 2 at 3.16 Å) and 2 Nb at 2.76 and 3.17 Å"}, "lowest_mixture_of_other_formulas": [{"formula": "NbWMo2", "space_group": "Fm-3m", "share_of_atoms": 0.604, "formation_energy_eV_per_atom": -0.107, "structure_is_from": "OQMD"}, {"formula": "NbW5Mo6", "space_group": "Immm", "share_of_atoms": 0.292, "formation_energy_eV_per_atom": -0.044, "structure_is_from": "Alexandria"}, {"formula": "NbMo15", "space_group": "Pm-3m", "share_of_atoms": 0.104, "formation_energy_eV_per_atom": -0.026, "structure_is_by_analogy": true}], "energy_above_that_mixture_meV_per_atom": 42}, "notes_on_the_results": {"notes": ["No lower state came from starting with parallel spins."]}, "run_times": {"relaxation_and_ground_state": ["The learned potential PET-MAD, first guess at the structure, which DFT may not use (11 atoms): 16 s on 4 vCPUs (AMD EPYC).", "r²SCAN single point, 2 runs (11 atoms): 14 s (50 k-points, spin-polarised) and 15 s (192 k-points, light settings) on 4 vCPUs (AMD EPYC).", "r²SCAN single point, 3 runs (11 atoms): from 9 s (192 k-points, spin-polarised, light settings) to 13 s (504 k-points) on 16 vCPUs (AMD EPYC), summing to 31 s.", "r²SCAN relaxation, 2 runs (11 atoms, 6 steps): 15 s (216 k-points) and 26 s (504 k-points) on 16 vCPUs (AMD EPYC).", "r²SCAN single point with band energies (11 atoms, 240 k-points, bands at 351 k-points): 25 s on 16 vCPUs (AMD EPYC).", "r²SCAN single point with density of states (11 atoms, 98 k-points, 784-point k-mesh for the density of states): 14 s on 16 vCPUs (AMD EPYC).", "r²SCAN+SOC single point with density of states (11 atoms, 98 k-points, 784-point k-mesh for the density of states): 40 s on 16 vCPUs (AMD EPYC).", "Together these used 43 vCPU-minutes."]}}